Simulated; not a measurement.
{"formula": "Am4O4S3", "space_group": "Amm2", "property": "band gap", "method": {"name": "HSE06, without phonons or spin–orbit coupling", "program": "our DFT code", "known_error": "We have no test on such magnets, and in our tests on four magnetic dioxides of actinides HSE06 missed the measured gap by 0.3 eV on average."}, "notes": ["The least direct gap is taken within one spin.", "With americium this gap may depend on the code: in our one test, of its diiodide, VASP's was 0.4 eV narrower than our DFT code's.", "HSE06 with spin–orbit coupling isn't set up here for magnets.", "Spin–orbit coupling, which is left out, splits a partly filled f shell, and may change this gap markedly.", "Coordinates of k are in the reciprocal axes of the conventional cell.", "The remaining notes are on the crystal's structure and ground state.", "Nearly all the compounds of Am from which the hull is built are copies of like elements' compounds, so a missing competing phase is likelier than usual.", "A partly filled 5f shell has several states in r²SCAN, and a calculation can end in one that is up to 0.1 eV per atom above the lowest, with another gap and another ranking of the magnetic orders. In our tests against measurement, r²SCAN bound trivalent americium too weakly, by about 0.8 eV for each Am atom, and tetravalent by 0.4. So it can make americium divalent where it really isn't.", "The ground state's moments on americium are the spins alone, without the orbital moments that spin–orbit coupling brings. In trivalent americium, the usual kind, the orbital moment cancels the spin, so americium may really have no moment.", "r²SCAN puts the filled 5f levels of americium too high and the empty ones too low, which can close a gap, and then makes its magnetic order unreliable.", "Without a U, r²SCAN can turn an insulating oxide or halide with moments into a metal.", "r²SCAN can give a metal moments that are too large, or that the real one lacks, and can choose the wrong order."], "caution": "The crystal's structure or ground state is in some doubt; see the notes after the results.", "values": {"band_gap_eV": 1.57, "gap_type": "indirect", "valence_top_at": "zone-boundary point k = (0.5, 0, 0)", "conduction_bottom_at": "zone-boundary point k = (0, 0, 1)", "least_direct_gap_eV": 1.71, "least_direct_gap_at": "zone-boundary point k = (0.5, 0, 0)", "band_gap_with_spin_orbit_eV": null}, "structure": {"cell": {"a": 8.28, "b": 3.887, "c": 12.418}, "sites": [["Am", "2a", 0, 0, 0], ["Am", "2b", 0.5, 0, 0.0278], ["Am", "4c", 0.2342, 0, 0.7011], ["O", "2a", 0, 0, 0.5966], ["O", "2b", 0.5, 0, 0.6321], ["O", "4c", 0.2424, 0, 0.0947], ["S", "2a", 0, 0, 0.323], ["S", "4c", 0.3704, 0, 0.3636]], "relaxed_in": "r²SCAN", "starting_structure": "a guess, made by putting other elements into another crystal's structure, with its cell estimated from like compounds, by learned potentials and a fit to DFT's volumes"}, "ground_state": {"method": "r²SCAN", "program": "our DFT code", "energy_above_hull_meV_per_atom": 25, "band_gap_eV": 0.0, "band_gap_with_spin_orbit_eV": 0.0, "magnetic_order": "ferromagnetic"}, "repeats": [{"of": "relaxation and ground state", "report": ["Where the record gives no value, any figure that this repeat has for it isn't a value either.", "VASP relaxed Am₄O₄S₃ again in r²SCAN, from our DFT code's structure but with its own starting spins, with VASP's own PAW files and energies of the elements. Our DFT code's values are in brackets.", "It has space group Amm2, with a = 8.269 Å (8.280 Å), b = 3.878 Å (3.887 Å), c = 12.388 Å (12.418 Å), and no atom shifted by more than 0.005 Å within the cell.", "Formation energy: −2.694 eV per atom (−2.642).", "Volume: 18.06 Å³ per atom (18.17).", "Gap in HSE06: 1.62 eV (1.57).", "Gap in r²SCAN: 0.00 eV (0.00).", "Net moment: 24.00 μB per formula unit (24.00).", "Largest site moment: 5.40 μB (5.45).", "In r²SCAN the two codes' formation energies differed by 0.02 to 0.12 eV per atom in over a third of the compounds of Ce and U to Cm that were tested. The cause may lie in their PAW files, or in f electrons that settle in different orbitals, which neither code searches for.", "Magnetism: ferromagnetic, with a net moment of 24.00 μB per formula unit (μ₀M = 1.408 T). The pairs that S bridges at over 140° are Am–S–Am at 5.70 Å (140°) and 6.02 Å (179°). The moments within atomic spheres, whose radii are about 0.4 of each atom's shortest bond and so grow with it, are Am1 5.30, Am2 5.29, Am3 5.40, O1 −0.08, O2 −0.06, O3 −0.08, S1 −0.07 μB.", "This is the lowest state found from 16 collinear starts. On the structure relaxed from parallel spins, rougher runs with fewer k-points give the states these energies in meV per Am, by the share of pairs that are opposed: parallel, 0; none of Am2–Am3 at 3.64 Å, half of Am1–Am3 at 3.71 Å, half at 4.17 Å, none of Am3–Am3 at 4.40 Å, half of Am1–Am3 at 5.70 Å and none of Am2–Am3 at 6.02 Å, +11.6; 1/4 of Am2–Am3 at 3.64 Å, 1/4 of Am1–Am3 at 3.71 Å, 1/4 at 4.17 Å, half of Am3–Am3 at 4.40 Å, 1/4 of Am1–Am3 at 5.70 Å and 1/4 of Am2–Am3 at 6.02 Å, +13.1; none of Am2–Am3 at 3.64 Å, none of Am1–Am3 at 3.71 Å, all at 4.17 Å, none of Am3–Am3 at 4.40 Å, all of Am1–Am3 at 5.70 Å and all of Am2–Am3 at 6.02 Å, +17.5. With each relaxed and with the full k-points, the best other state lies 10.8 meV per Am higher. The list leaves out further states, from +16.7 up.", "For the gap, VASP ran HSE06 on a coarse k-mesh. Its gap is corrected by the change in our DFT code's from that mesh to the ground state's, which is under 0.01 eV."], "run_times": {"this_calculation": ["Our DFT code, HSE06 single point with band energies (11 atoms, 12 k-points, bands at 2 k-points, spin-polarised): 2.6 min on 16 vCPUs (AMD EPYC)."]}}], "notes_on_the_results": {"notes": ["Both edges belong to the majority spin.", "The structure was relaxed as a metal's, since r²SCAN leaves it no gap.", "The remaining notes are on the crystal's structure and ground state.", "Spin–orbit coupling takes the ground state's density of states at the Fermi level from 0.39 to 1.04 per eV per atom. So large a change may come from a sharp peak, and is then unreliable."]}, "run_times": {"this_property": ["Our DFT code, HSE06 single point with band energies, 2 runs (11 atoms, 96 k-points, bands at 7 k-points, spin-polarised): 16 to 32 min each on 16 vCPUs (Intel Xeon).", "Our DFT code, PBEsol+U single point, 2 runs (11 atoms, 12 k-points, spin-polarised): 31 s each on 4 vCPUs (Intel Xeon).", "Our DFT code, PBEsol+U search for the lowest filling of the orbitals (11 atoms, 12 k-points, spin-polarised, light settings): 3.8 min on 4 vCPUs (Intel Xeon).", "Together these used 13 vCPU-hours."]}}